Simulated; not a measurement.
{"formula": "CeHf3O8", "space_group": "P1", "property": "shifts of the vibrations at Γ with pressure", "method": {"name": "harmonic modes at Γ, from force constants by perturbation theory in r²SCAN, in cells with 2% less and more volume, with the shape and atoms relaxed", "program": "The DFT code, with our own scripts for the modes and their slopes", "known_error": "In our tests on 14 insulators without moments, half of 62 measured slopes, all under 10 cm⁻¹ per GPa, were met within 0.4, and nine in ten within 1.1."}, "notes": ["A Grüneisen parameter is −d ln ν/d ln V, and a slope is that times the frequency over the bulk modulus, both at zero pressure and 0 K.", "In our tests, two codes' Grüneisen parameters differed by up to 0.15 for lines above 170 cm⁻¹, and mostly by up to 0.4 for those from 90 to 150, and none under 90 was compared. For a line near 90 cm⁻¹ that pressure softens fast, they were −5.9 and −4.4.", "Polar modes are taken at their transverse frequencies.", "The cell's angles change too, so the axes' changes needn't add up to the volume's.", "The values leave out spin–orbit coupling.", "The remaining notes are on the crystal's structure and ground state.", "The gap in r²SCAN is typically 20 to 30% too narrow, by our tests.", "With spin–orbit coupling a gap in r²SCAN is usually too narrow, so it needn't be nearer the real one than the gap without."], "structure": {"cell": {"a": 5.154, "b": 5.175, "c": 5.311, "alpha": 91.42, "beta": 90.39, "gamma": 91.58}, "sites": [["Ce", "1a", 0, 0, 0], ["Hf", "1a", 0.0246, 0.5139, 0.4563], ["Hf", "1a", 0.4815, 0.5132, 0.9538], ["Hf", "1a", 0.4838, 0.0194, 0.513], ["O", "1a", 0.2192, 0.2694, 0.705], ["O", "1a", 0.244, 0.7559, 0.74], ["O", "1a", 0.2951, 0.7592, 0.2535], ["O", "1a", 0.2996, 0.2706, 0.2233], ["O", "1a", 0.6626, 0.1782, 0.8456], ["O", "1a", 0.7218, 0.6904, 0.6495], ["O", "1a", 0.8116, 0.6293, 0.1434], ["O", "1a", 0.8166, 0.1615, 0.365]], "relaxed_in": "r²SCAN", "starting_structure": "an ordered model of a disordered alloy, made by putting other elements into a structure from the Materials Project or the Crystallography Open Database and relaxing it with the learned potential PET-OMat"}, "values": {"highest_mode_slope_cm-1_per_GPa": 3.8, "highest_mode_gruneisen_parameter": 1.11, "least_gruneisen_parameter_of_modes_from_50_cm-1": 0.89, "modes": [{"frequency_cm-1": 91, "symmetry": "A", "allowed_in": "Raman and infrared", "gruneisen_parameter": 2.4, "slope_cm-1_per_GPa": 1.0, "kinetic_energy_and_motion": "O 43%, Hf 34%, Ce 23%"}, {"frequency_cm-1": 107, "symmetry": "A", "allowed_in": "Raman and infrared", "gruneisen_parameter": 5.3, "slope_cm-1_per_GPa": 2.7, "kinetic_energy_and_motion": "Hf 80%"}, {"frequency_cm-1": 118, "symmetry": "A", "allowed_in": "Raman and infrared", "gruneisen_parameter": 2.2, "slope_cm-1_per_GPa": 1.2, "kinetic_energy_and_motion": "Hf 63%, Ce 29%"}, {"frequency_cm-1": 134, "symmetry": "A", "allowed_in": "Raman and infrared", "gruneisen_parameter": 2.7, "slope_cm-1_per_GPa": 1.7, "kinetic_energy_and_motion": "Hf 75%, Ce 23%"}, {"frequency_cm-1": 136, "symmetry": "A", "allowed_in": "Raman and infrared", "gruneisen_parameter": 1.5, "slope_cm-1_per_GPa": 1.0, "kinetic_energy_and_motion": "Hf 53%, O 30%, Ce 17%"}, {"frequency_cm-1": 142, "symmetry": "A", "allowed_in": "Raman and infrared", "gruneisen_parameter": 1.0, "slope_cm-1_per_GPa": 0.7, "kinetic_energy_and_motion": "Hf 62%, Ce 25%"}, {"frequency_cm-1": 156, "symmetry": "A", "allowed_in": "Raman and infrared", "gruneisen_parameter": 1.6, "slope_cm-1_per_GPa": 1.2, "kinetic_energy_and_motion": "Hf 86%"}, {"frequency_cm-1": 195, "symmetry": "A", "allowed_in": "Raman and infrared", "gruneisen_parameter": 2.15, "slope_cm-1_per_GPa": 2.0, "kinetic_energy_and_motion": "O 82%"}, {"frequency_cm-1": 222, "symmetry": "A", "allowed_in": "Raman and infrared", "gruneisen_parameter": 2.18, "slope_cm-1_per_GPa": 2.3, "kinetic_energy_and_motion": "O 70%, Hf 23%"}, {"frequency_cm-1": 233, "symmetry": "A", "allowed_in": "Raman and infrared", "gruneisen_parameter": 2.2, "slope_cm-1_per_GPa": 2.5, "kinetic_energy_and_motion": "O 45%, Hf 37%, Ce 19%"}, {"frequency_cm-1": 246, "symmetry": "A", "allowed_in": "Raman and infrared", "gruneisen_parameter": 2.35, "slope_cm-1_per_GPa": 2.8, "kinetic_energy_and_motion": "Hf 41%, O 41%, Ce 18%"}, {"frequency_cm-1": 256, "symmetry": "A", "allowed_in": "Raman and infrared", "gruneisen_parameter": 1.6, "slope_cm-1_per_GPa": 2.0, "kinetic_energy_and_motion": "Hf 42%, O 32%, Ce 26%"}, {"frequency_cm-1": 266, "symmetry": "A", "allowed_in": "Raman and infrared", "gruneisen_parameter": 1.35, "slope_cm-1_per_GPa": 1.7, "kinetic_energy_and_motion": "O 44%, Hf 40%, Ce 16%"}, {"frequency_cm-1": 278, "symmetry": "A", "allowed_in": "Raman and infrared", "gruneisen_parameter": 1.28, "slope_cm-1_per_GPa": 1.7, "kinetic_energy_and_motion": "O 84%"}, {"frequency_cm-1": 288, "symmetry": "A", "allowed_in": "Raman and infrared", "gruneisen_parameter": 2.49, "slope_cm-1_per_GPa": 3.4, "kinetic_energy_and_motion": "O 90%"}, {"frequency_cm-1": 305, "symmetry": "A", "allowed_in": "Raman and infrared", "gruneisen_parameter": 2.79, "slope_cm-1_per_GPa": 4.1, "kinetic_energy_and_motion": "O 91%; stretches Hf–O"}, {"frequency_cm-1": 314, "symmetry": "A", "allowed_in": "Raman and infrared", "gruneisen_parameter": 2.34, "slope_cm-1_per_GPa": 3.5, "kinetic_energy_and_motion": "O 91%"}, {"frequency_cm-1": 338, "symmetry": "A", "allowed_in": "Raman and infrared", "gruneisen_parameter": 2.11, "slope_cm-1_per_GPa": 3.4, "kinetic_energy_and_motion": "O 89%; stretches Hf–O"}, {"frequency_cm-1": 347, "symmetry": "A", "allowed_in": "Raman and infrared", "gruneisen_parameter": 2.28, "slope_cm-1_per_GPa": 3.8, "kinetic_energy_and_motion": "O 96%; stretches Hf–O"}, {"frequency_cm-1": 367, "symmetry": "A", "allowed_in": "Raman and infrared", "gruneisen_parameter": 1.38, "slope_cm-1_per_GPa": 2.4, "kinetic_energy_and_motion": "O 92%; stretches Hf–O"}, {"frequency_cm-1": 397, "symmetry": "A", "allowed_in": "Raman and infrared", "gruneisen_parameter": 0.9, "slope_cm-1_per_GPa": 1.7, "kinetic_energy_and_motion": "O 100%"}, {"frequency_cm-1": 410, "symmetry": "A", "allowed_in": "Raman and infrared", "gruneisen_parameter": 1.36, "slope_cm-1_per_GPa": 2.7, "kinetic_energy_and_motion": "O 97%"}, {"frequency_cm-1": 452, "symmetry": "A", "allowed_in": "Raman and infrared", "gruneisen_parameter": 1.48, "slope_cm-1_per_GPa": 3.2, "kinetic_energy_and_motion": "O 98%"}, {"frequency_cm-1": 480, "symmetry": "A", "allowed_in": "Raman and infrared", "gruneisen_parameter": 0.89, "slope_cm-1_per_GPa": 2.0, "kinetic_energy_and_motion": "O 99%"}, {"frequency_cm-1": 508, "symmetry": "A", "allowed_in": "Raman and infrared", "gruneisen_parameter": 1.11, "slope_cm-1_per_GPa": 2.7, "kinetic_energy_and_motion": "O 99%; stretches Hf–O"}, {"frequency_cm-1": 530, "symmetry": "A", "allowed_in": "Raman and infrared", "gruneisen_parameter": 1.45, "slope_cm-1_per_GPa": 3.7, "kinetic_energy_and_motion": "O 100%; stretches Hf–O"}, {"frequency_cm-1": 552, "symmetry": "A", "allowed_in": "Raman and infrared", "gruneisen_parameter": 1.43, "slope_cm-1_per_GPa": 3.8, "kinetic_energy_and_motion": "O 100%; stretches Hf–O"}, {"frequency_cm-1": 562, "symmetry": "A", "allowed_in": "Raman and infrared", "gruneisen_parameter": 1.46, "slope_cm-1_per_GPa": 3.9, "kinetic_energy_and_motion": "O 99%; stretches Hf–O"}, {"frequency_cm-1": 596, "symmetry": "A", "allowed_in": "Raman and infrared", "gruneisen_parameter": 1.28, "slope_cm-1_per_GPa": 3.7, "kinetic_energy_and_motion": "O 99%; stretches Hf–O"}, {"frequency_cm-1": 616, "symmetry": "A", "allowed_in": "Raman and infrared", "gruneisen_parameter": 1.38, "slope_cm-1_per_GPa": 4.1, "kinetic_energy_and_motion": "O 99%; stretches Hf–O"}, {"frequency_cm-1": 645, "symmetry": "A", "allowed_in": "Raman and infrared", "gruneisen_parameter": 1.27, "slope_cm-1_per_GPa": 3.9, "kinetic_energy_and_motion": "O 100%; stretches Ce–O and Hf–O"}, {"frequency_cm-1": 680, "symmetry": "A", "allowed_in": "Raman and infrared", "gruneisen_parameter": 1.02, "slope_cm-1_per_GPa": 3.3, "kinetic_energy_and_motion": "O 100%; stretches Hf–O"}, {"frequency_cm-1": 714, "symmetry": "A", "allowed_in": "Raman and infrared", "gruneisen_parameter": 1.11, "slope_cm-1_per_GPa": 3.8, "kinetic_energy_and_motion": "O 100%; stretches Hf–O"}], "bulk_modulus_GPa": 208, "percent_change_of_axes_for_1_percent_of_volume": {"a": 0.29, "b": 0.34, "c": 0.37}}, "ground_state": {"method": "r²SCAN", "program": "dft", "energy_above_hull_meV_per_atom": 56, "magnetic_order": "none"}, "notes_on_the_results": {"notes": ["A separate calculation of its harmonic spectrum, by frozen waves, found no imaginary mode at its own wavevectors."]}, "run_times": {"this_property": ["r²SCAN relaxation in a fixed cell, 11 runs (12 atoms, 250 k-points): from 62 s (3 steps) to 2.2 min (7 steps) on 16 vCPUs (AMD EPYC), summing to 18 min.", "r²SCAN DFPT Γ-point phonons with their ground state, 3 runs (12 atoms, 108 k-points): 14 to 17 min each on 16 vCPUs (AMD EPYC), summing to 47 min.", "Together these used 17 vCPU-hours."]}}